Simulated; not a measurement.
{"formula": "Zr3TeCl7", "space_group": "P3m1", "property": "refractive index and optical absorption", "method": {"name": "r²SCAN+rVV10 by independent particles, moved to HSE06's gap, without excitons, local fields, phonons or spin–orbit coupling", "program": "dft", "known_error": "We have no test on magnets, and in our tests on 54 other crystals with direct gaps over 1.2 eV, it missed the refractive index measured below the gap by 3% on average."}, "notes": ["In a magnet one shift for all transitions is crude, and those within an ion's own shell, which colour many such crystals, are missing. Its magnetic order, with its orbitals, has less symmetry than the given structure, and so adds to any difference between polarisations. Domains, or warmth, would average that part out. Local fields would lower the index and the absorption most for light polarised perpendicular to its layers. In our tests on four layered semiconductors, that index less the one within the layers was 0.2 to 0.6 too high, so a large birefringence may be half the real one, and a small one many times too small or of the wrong sign. If p, d or f levels of Te form a band edge, spin–orbit coupling mixes them, which can brighten a weak or forbidden transition, though not one that parity forbids, and can shrink the spread between polarisations.", "The onsets share the error of HSE06's gap. We have no test on such magnets, and in our tests on 44 magnetic insulators of 3d metals HSE06 missed the measured gap by 0.7 eV on average.", "The remaining notes are on the crystal's structure and ground state.", "Without a U, the gap in r²SCAN+rVV10 of a compound with moments on an open d shell can be several times too narrow.", "r²SCAN+rVV10 can choose the wrong magnetic order, or give one to a crystal that really has none."], "caution": "Some of these results are doubtful; see the notes after them.", "values": {"refractive_index_at_long_wavelengths": 2.32, "electronic_permittivity": 5.38, "refractive_index_at_589_nm": 2.46, "refractive_index_at_589_nm_by_polarisation": {"across c": 2.52, "along c": 2.33}, "birefringence_at_long_wavelengths": 0.324, "birefringence_at_589_nm": 0.278, "abbe_number": null, "onset_of_direct_absorption_at_1_per_μm_eV": 1.29, "onset_above_band_gap_eV": 0.12, "onset_of_direct_absorption_at_10_per_μm_eV": 1.68, "direct_absorption_at_589_nm_per_μm": 4.4, "efficiency_of_an_ideal_solar_cell_0.5_μm_thick_by_direct_absorption_percent": 22.0}, "structure": {"cell": {"a": 7.306, "c": 6.601}, "sites": [["Zr", "3d", 0.1509, 0.8491, 0], ["Te", "1a", 0, 0, 0.3134], ["Cl", "1b", "1/3", "2/3", 0.7786], ["Cl", "3d", 0.4964, 0.5036, 0.2015], ["Cl", "3d", 0.8341, 0.1659, 0.7661]], "relaxed_in": "r²SCAN+rVV10", "starting_structure": "a calculated one from the Alexandria database"}, "ground_state": {"method": "r²SCAN+rVV10", "program": "dft", "energy_above_hull_meV_per_atom": 5, "magnetic_order": "antiferromagnetic"}, "notes_on_the_results": {"notes": ["Every transition is moved up by 0.52 eV, which makes the least direct gap 1.29 eV, as in HSE06. The band gap in HSE06 is 1.17 eV, and without phonons nothing is absorbed between the two.", "The transition across r²SCAN+rVV10's least direct gap is weak: its Kane energy 2|p|²/m is 0.03 eV, as a mean over polarisations (0.05 across c and 0.00 along c). That is summed over the 2 transitions within about 0.03 eV of the lowest. The first transition at that point whose mean Kane energy is 1 eV or more lies 2.27 eV higher.", "Some polarisation reaches 1 per μm at 1.29 eV, but from 1.42 to 1.62 eV none does, and only at 2.08 eV do they all. By axis, it is first reached at 1.29 eV across c and 2.07 eV along c. In between, the strongest absorption falls back to 0.00 per μm, at 1.52 eV.", "Up to 8 eV, the mean ε₂, smoothed by 0.1 eV, has peaks of 2.0 at 1.7 eV, 5.4 at 2.8 eV, 4.9 at 3.5 eV and 5.9 at 5.8 eV.", "Light of 589 nm lies above the direct gap, so the index there is the real part of a complex one, which we haven't tested and which can change fast with the wavelength. The mean index rises by 0.5803 from 656 to 486 nm, for an Abbe number of 2.5, which doesn't count, since the crystal absorbs at or near those wavelengths.", "Sunlight (AM1.5G) offers 41.6 mA/cm² above the band gap of 1.17 eV, of which a film 500 nm thick on a mirror, with no reflection at its front, absorbs 27.6 by direct transitions. With only the radiative loss of a perfect absorber with that gap, a film's efficiency would be 22.0%.", "The order of its spins splits polarisations that the given structure makes alike, so the spread of the onsets is unsure, and the birefringence may owe something to that order.", "A weaker band lies below the main absorption, and the onset at 1 per μm may be either's.", "The remaining notes are on the crystal's structure and ground state.", "In its magnetic order, a distortion shifts atoms by up to 0.01 Å, which is averaged out in the structure that is given."]}, "run_times": {"this_property": ["HSE06 single point with band energies (22 atoms, 18 k-points, bands at 6 k-points, spin-polarised): 45 s on 32 vCPUs (AMD EPYC).", "r²SCAN+rVV10 single point with independent-particle optics (22 atoms, 72 k-points, 240 bands, k·p interpolation between the k-points, spin-polarised): 3.3 min on 16 vCPUs (Intel Xeon).", "r²SCAN+rVV10 single point with independent-particle optics (22 atoms, 72 k-points, 1 k-point for the optics, 64 empty bands, spin-polarised): 1.8 min on 16 vCPUs (Intel Xeon).", "Together these used 1.7 vCPU-hours."]}}